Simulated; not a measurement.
{"formula": "ZnBe2Te3", "space_group": "Cc", "property": "shifts of the vibrations at Γ with pressure", "method": {"name": "harmonic modes at Γ, from force constants by perturbation theory in r²SCAN, in cells with 2% less and more volume, with the shape and atoms relaxed", "program": "The DFT code, with our own scripts for the modes and their slopes", "known_error": "In our tests on 14 insulators without moments, half of 62 measured slopes, all under 10 cm⁻¹ per GPa, were met within 0.4, and nine in ten within 1.1."}, "notes": ["A Grüneisen parameter is −d ln ν/d ln V, and a slope is that times the frequency over the bulk modulus, both at zero pressure and 0 K.", "In our tests, two codes' Grüneisen parameters differed by up to 0.15 for lines above 170 cm⁻¹, and mostly by up to 0.4 for those from 90 to 150, and none under 90 was compared. For a line near 90 cm⁻¹ that pressure softens fast, they were −5.9 and −4.4.", "Polar modes are taken at their transverse frequencies.", "The cell's angles change too, so the axes' changes needn't add up to the volume's.", "The values leave out spin–orbit coupling.", "The remaining notes are on the crystal's structure and ground state.", "The gap in r²SCAN is typically 20 to 30% too narrow, by our tests.", "With spin–orbit coupling a gap in r²SCAN is usually too narrow, so it needn't be nearer the real one than the gap without."], "values": {"highest_mode_slope_cm-1_per_GPa": 11.7, "highest_mode_gruneisen_parameter": 1.39, "least_gruneisen_parameter_of_modes_from_50_cm-1": -0.5, "modes": [{"frequency_cm-1": 59, "symmetry": "A′", "allowed_in": "Raman and infrared", "gruneisen_parameter": -0.5, "slope_cm-1_per_GPa": -0.5, "kinetic_energy_and_motion": "Te 74%, Zn 23%"}, {"frequency_cm-1": 59, "symmetry": "A″", "allowed_in": "Raman and infrared", "gruneisen_parameter": -0.5, "slope_cm-1_per_GPa": -0.5, "kinetic_energy_and_motion": "Te 73%, Zn 25%"}, {"frequency_cm-1": 73, "symmetry": "A″", "allowed_in": "Raman and infrared", "gruneisen_parameter": -0.4, "slope_cm-1_per_GPa": -0.5, "kinetic_energy_and_motion": "Te 71%, Zn 27%"}, {"frequency_cm-1": 80, "symmetry": "A′", "allowed_in": "Raman and infrared", "gruneisen_parameter": -0.1, "slope_cm-1_per_GPa": -0.2, "kinetic_energy_and_motion": "Te 76%, Zn 21%"}, {"frequency_cm-1": 90, "symmetry": "A′", "allowed_in": "Raman and infrared", "gruneisen_parameter": 0.1, "slope_cm-1_per_GPa": 0.2, "kinetic_energy_and_motion": "Te 81%"}, {"frequency_cm-1": 92, "symmetry": "A″", "allowed_in": "Raman and infrared", "gruneisen_parameter": 0.1, "slope_cm-1_per_GPa": 0.1, "kinetic_energy_and_motion": "Te 84%"}, {"frequency_cm-1": 106, "symmetry": "A″", "allowed_in": "Raman and infrared", "gruneisen_parameter": 0.4, "slope_cm-1_per_GPa": 0.8, "kinetic_energy_and_motion": "Te 76%, Zn 20%"}, {"frequency_cm-1": 108, "symmetry": "A′", "allowed_in": "Raman and infrared", "gruneisen_parameter": 0.4, "slope_cm-1_per_GPa": 0.8, "kinetic_energy_and_motion": "Te 80%, Zn 17%"}, {"frequency_cm-1": 116, "symmetry": "A′", "allowed_in": "Raman and infrared", "gruneisen_parameter": 0.4, "slope_cm-1_per_GPa": 0.8, "kinetic_energy_and_motion": "Te 83%"}, {"frequency_cm-1": 119, "symmetry": "A″", "allowed_in": "Raman and infrared", "gruneisen_parameter": 0.5, "slope_cm-1_per_GPa": 0.9, "kinetic_energy_and_motion": "Te 85%"}, {"frequency_cm-1": 135, "symmetry": "A″", "allowed_in": "Raman and infrared", "gruneisen_parameter": 1.2, "slope_cm-1_per_GPa": 2.8, "kinetic_energy_and_motion": "Te 100%"}, {"frequency_cm-1": 137, "symmetry": "A′", "allowed_in": "Raman and infrared", "gruneisen_parameter": 1.1, "slope_cm-1_per_GPa": 2.7, "kinetic_energy_and_motion": "Te 96%"}, {"frequency_cm-1": 139, "symmetry": "A″", "allowed_in": "Raman and infrared", "gruneisen_parameter": 1.1, "slope_cm-1_per_GPa": 2.8, "kinetic_energy_and_motion": "Te 98%"}, {"frequency_cm-1": 140, "symmetry": "A′", "allowed_in": "Raman and infrared", "gruneisen_parameter": 1.2, "slope_cm-1_per_GPa": 3.0, "kinetic_energy_and_motion": "Te 99%"}, {"frequency_cm-1": 151, "symmetry": "A″", "allowed_in": "Raman and infrared", "gruneisen_parameter": 1.1, "slope_cm-1_per_GPa": 2.9, "kinetic_energy_and_motion": "Te 96%"}, {"frequency_cm-1": 184, "symmetry": "A′", "allowed_in": "Raman and infrared", "gruneisen_parameter": 1.65, "slope_cm-1_per_GPa": 5.4, "kinetic_energy_and_motion": "Zn 64%, Te 36%"}, {"frequency_cm-1": 185, "symmetry": "A″", "allowed_in": "Raman and infrared", "gruneisen_parameter": 1.63, "slope_cm-1_per_GPa": 5.4, "kinetic_energy_and_motion": "Zn 60%, Te 40%"}, {"frequency_cm-1": 186, "symmetry": "A″", "allowed_in": "Raman and infrared", "gruneisen_parameter": 1.69, "slope_cm-1_per_GPa": 5.6, "kinetic_energy_and_motion": "Zn 62%, Te 38%"}, {"frequency_cm-1": 186, "symmetry": "A′", "allowed_in": "Raman and infrared", "gruneisen_parameter": 1.58, "slope_cm-1_per_GPa": 5.3, "kinetic_energy_and_motion": "Zn 55%, Te 45%"}, {"frequency_cm-1": 187, "symmetry": "A′", "allowed_in": "Raman and infrared", "gruneisen_parameter": 1.67, "slope_cm-1_per_GPa": 5.6, "kinetic_energy_and_motion": "Zn 59%, Te 41%"}, {"frequency_cm-1": 188, "symmetry": "A″", "allowed_in": "Raman and infrared", "gruneisen_parameter": 1.5, "slope_cm-1_per_GPa": 5.1, "kinetic_energy_and_motion": "Zn 61%, Te 39%"}, {"frequency_cm-1": 398, "symmetry": "A′", "allowed_in": "Raman and infrared", "gruneisen_parameter": 2.0, "slope_cm-1_per_GPa": 14.3, "kinetic_energy_and_motion": "Be 95%; stretches Be–Te"}, {"frequency_cm-1": 400, "symmetry": "A″", "allowed_in": "Raman and infrared", "gruneisen_parameter": 1.89, "slope_cm-1_per_GPa": 13.5, "kinetic_energy_and_motion": "Be 95%; stretches Be–Te"}, {"frequency_cm-1": 411, "symmetry": "A′", "allowed_in": "Raman and infrared", "gruneisen_parameter": 1.87, "slope_cm-1_per_GPa": 13.8, "kinetic_energy_and_motion": "Be 96%; stretches Be–Te"}, {"frequency_cm-1": 415, "symmetry": "A″", "allowed_in": "Raman and infrared", "gruneisen_parameter": 1.89, "slope_cm-1_per_GPa": 14.1, "kinetic_energy_and_motion": "Be 97%; stretches Be–Te"}, {"frequency_cm-1": 427, "symmetry": "A′", "allowed_in": "Raman and infrared", "gruneisen_parameter": 1.75, "slope_cm-1_per_GPa": 13.4, "kinetic_energy_and_motion": "Be 94%; stretches Be–Te"}, {"frequency_cm-1": 431, "symmetry": "A″", "allowed_in": "Raman and infrared", "gruneisen_parameter": 1.6, "slope_cm-1_per_GPa": 12.4, "kinetic_energy_and_motion": "Be 96%; stretches Be–Te"}, {"frequency_cm-1": 436, "symmetry": "A′", "allowed_in": "Raman and infrared", "gruneisen_parameter": 1.63, "slope_cm-1_per_GPa": 12.7, "kinetic_energy_and_motion": "Be 95%; stretches Be–Te"}, {"frequency_cm-1": 442, "symmetry": "A″", "allowed_in": "Raman and infrared", "gruneisen_parameter": 1.49, "slope_cm-1_per_GPa": 11.8, "kinetic_energy_and_motion": "Be 97%; stretches Be–Te"}, {"frequency_cm-1": 443, "symmetry": "A″", "allowed_in": "Raman and infrared", "gruneisen_parameter": 1.39, "slope_cm-1_per_GPa": 11.1, "kinetic_energy_and_motion": "Be 96%; stretches Be–Te"}, {"frequency_cm-1": 452, "symmetry": "A′", "allowed_in": "Raman and infrared", "gruneisen_parameter": 1.29, "slope_cm-1_per_GPa": 10.5, "kinetic_energy_and_motion": "Be 98%; stretches Be–Te"}, {"frequency_cm-1": 458, "symmetry": "A′", "allowed_in": "Raman and infrared", "gruneisen_parameter": 1.29, "slope_cm-1_per_GPa": 10.6, "kinetic_energy_and_motion": "Be 98%; stretches Be–Te"}, {"frequency_cm-1": 469, "symmetry": "A″", "allowed_in": "Raman and infrared", "gruneisen_parameter": 1.39, "slope_cm-1_per_GPa": 11.7, "kinetic_energy_and_motion": "Be 99%; stretches Be–Te"}], "bulk_modulus_GPa": 56, "percent_change_of_axes_for_1_percent_of_volume": {"a": 0.33, "b": 0.33, "c": 0.34}}, "structure": {"cell": {"a": 7.108, "b": 12.336, "c": 7.1, "beta": 109.23}, "sites": [["Zn", "4a", 0, 0.0858, 0], ["Be", "4a", 0.0001, 0.4168, 0.0009], ["Be", "4a", 0.0013, 0.2538, 0.5014], ["Te", "4a", 0.1082, 0.4181, 0.3688], ["Te", "4a", 0.1328, 0.26, 0.8704], ["Te", "4a", 0.1368, 0.0931, 0.39]], "relaxed_in": "r²SCAN", "starting_structure": "a calculated one from the Alexandria database"}, "ground_state": {"method": "r²SCAN", "program": "dft", "energy_above_hull_meV_per_atom": 10, "magnetic_order": "none"}, "notes_on_the_results": {"notes": ["A separate calculation of its harmonic spectrum, by frozen waves, found no imaginary mode at its own wavevectors."]}, "run_times": {"this_property": ["r²SCAN relaxation in a fixed cell, 7 runs (12 atoms, 135 k-points): from 10 s (1 step) to 21 s (3 steps) on 16 vCPUs (AMD EPYC), summing to 2.0 min.", "r²SCAN DFPT Γ-point phonons with their ground state, 3 runs (12 atoms, 60 k-points): 34 to 63 s each on 16 vCPUs, summing to 2.2 min.", "Together these used 66 vCPU-minutes."]}}